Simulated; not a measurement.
{"formula": "TeSe2", "space_group": "P1", "property": "Bader charges", "method": {"name": "r²SCAN+rVV10, with Bader's analysis of the density", "program": "our DFT code", "known_error": "In our tests on over 100 crystals, our DFT code's and VASP's mean charges of an element differed by 0.01 e in the median, and by about 0.3 e at most, in perchlorates, where our DFT code's match a calculation with all the electrons."}, "notes": ["Sites are numbered by element in the order of the structure's list, and are given only where an element's atoms differ by 0.05 e or more.", "A Bader charge is not an oxidation state: in a salt it's usually smaller, and in an alloy it also counts how the atoms share the space.", "Our own script averages the atoms' charges, and gives any maximum of the density on a bond between two like atoms of a non-metal or metalloid to those atoms.", "The values leave out spin–orbit coupling.", "The remaining notes are on the crystal's structure and ground state.", "Without spin–orbit coupling, a narrow gap in r²SCAN+rVV10 of a compound of Sb, Te, Hg or Tl can be too wide as well as too narrow."], "caution": "The crystal's structure or ground state is in some doubt; see the notes after the results.", "values": {"mean_charges_e": {"Te": 0.21, "Se": -0.11}, "charges_of_unlike_sites_e": {"Te1": 0.27, "Te2": 0.15, "Se1": -0.07, "Se2": -0.01, "Se3": -0.39, "Se4": 0.05}, "mean_basin_volumes_Å3": {"Te": 33.8, "Se": 28.9}}, "structure": {"cell": {"a": 4.127, "b": 5.025, "c": 8.84, "alpha": 91.58, "beta": 91.3, "gamma": 90.01}, "sites": [["Te", "1a", 0, 0, 0], ["Te", "1a", 0.487, 0.6431, 0.12], ["Se", "1a", 0.4693, 0.1086, 0.4154], ["Se", "1a", 0.4838, 0.7891, 0.6095], ["Se", "1a", 0.4673, 0.3348, 0.8845], ["Se", "1a", 0.8313, 0.4504, 0.5115]], "relaxed_in": "r²SCAN+rVV10", "starting_structure": "a calculated one from the Alexandria database"}, "ground_state": {"method": "r²SCAN+rVV10", "program": "our DFT code", "energy_above_hull_meV_per_atom": 36, "magnetic_order": "none"}, "notes_on_the_results": {"notes": ["The remaining notes are on the crystal's structure and ground state.", "The crystal's relaxation moved far from the starting structure.", "The crystal lies 36 meV per atom above another structure of this formula, one from the Materials Project in space group C2, whose strongest bonds, judged by their lengths, form chains."]}, "run_times": {"this_property": ["Our DFT code, r²SCAN+rVV10 single point with Bader charges (6 atoms, 210 k-points): 15 s on 16 vCPUs (AMD EPYC)."]}}